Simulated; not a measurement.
{"material": "amorphous Si₃N₄", "defect": "Sc in place of Si", "method": "These results are calculated by density functional theory, in the hybrid HSE06 unless a key names another functional. The film is modelled by 6 periodic cells, with no surface, which were chosen from 32 for a low energy, a wide gap and few dangling bonds. First learned NEP potentials quenched them from the melt at about 20 K/ps and a chosen density, with springs against gas molecules, and the learned PET-MAD-S 1.6 annealed those. r²SCAN then aged each by keeping whichever of over 100 local disturbances lowered it, and r²SCAN+rVV10 relaxed it to zero stress. Plain r²SCAN then relaxed its atoms once more. Each site is a random Si atom of a cell. The film only relaxes about the defect, and isn't melted or annealed with it, so an impurity that was there during growth may be bonded otherwise. Our plane-wave PAW DFT code relaxed each charge at fixed volume and spin, first in r²SCAN (500 eV) from distorted starts and from the neighbouring charges' structures, and then in HSE06 (450 eV) from the best of those, at Γ. Spin–orbit coupling and zero-point motion are left out. Charged cells have Kumagai and Oba's correction, and vertical levels that of Gake et al., both in our own code, with the film's dielectric constants from perturbation theory in r²SCAN, at Γ in one to three of its cells.", "known_error": "In our tests, mostly on vacancies, H and main-group guests in oxides and nitrides, a site's thermodynamic level in HSE06 moved by 0.05 eV in VASP at the same structures (root mean square), by 0.2 in a cell four times as large, and by 0.2 with 60% more starts, which moved a mean of six sites by 0.1. Most hardly moved, and a few by 1 eV or more. Those starts moved HSE06's vertical levels by 0.4 eV, and formation energies in both HSE06 and r²SCAN by 0.2, apart from two sites in Si₃N₄. Where we compared them, HSE06's gaps of such cells lay from about 1.5 eV under measured ones (SiO₂ and AlN) to about 1 over (Nb₂O₅), so whether a level near an edge is in a real film's gap isn't settled.", "check_against_measurements": "We found no measured level of an identified defect in an amorphous nitride. In HSE06, eleven vertical levels in amorphous oxides were 0.9 eV from measured absorption, photoemission and detrapping energies (root mean square), which misses our bar of 0.6, though an absorption also has the attraction that these leave out. The error in a change was 1.2 eV, against 2.1 for predicting none. HSE06's thermodynamic levels in two silicate glasses failed against redox potentials in melts: under 80% of pairs were in order, and changes were worse than predicting none. A melt compensates each charge and these cells don't, and the errors follow the defect's charge, by about 1 eV for each unit.", "definitions": "A level is the Fermi level at which two relaxed charges are equal in energy, whatever barrier lies between them. A vertical level keeps the atoms of its first charge, and has no attraction between electron and hole. Each method's edges are its own highest filled and lowest empty levels of the same cell with nothing added. They can be tail states, and they and the film's own traps can lie on the miscoordinated atoms that a fast quench leaves. U is the level at which a charge gains an electron less that at which it loses one. It is given only at sites where every carrier is on or beside the defect, and the spin on the Sc changes in both steps with no bond between anions made or broken, so its mean needn't be the difference of the mean levels. A carrier counts as spread if under about half of it lies in a sphere of 15 atoms' volume. So small a cell can't hold a shallow, hydrogen-like state. A state with no unpaired electron is spin-restricted. Each method has its own state of each charge, which is the lowest that it found, except that one with a spread carrier has to be 0.7 eV lower to count, and one with a carrier trapped elsewhere 0.5 eV. Charges that weren't tried can be lower, as the film itself can trap further carriers. A bond is any contact within 0.45 Å of the covalent radii's sum that no third atom bridges at over 80°. Formation energies have the Fermi level at the method's own valence edge, and exchange atoms with hcp Sc and Si. They leave out what the glass itself gained, where undoing the defect shows a gain. If the Sc held all the change, its formal valence would be the charge plus 4. An atom's spin or share is that in its Voronoi cell.", "charges_tried": ["0", "−1"], "site": "6 of 6", "place_angstrom": [6.53, 6.42, 9.26], "bonds_of_the_Si_that_was_there_in_r2scan": "N at 1.70, N at 1.74, N at 1.76, N at 1.83 Å", "the_host_cells_atoms_by_number_of_bonds_in_r2scan": {"N": {"2": 1, "3": 60, "4": 3}, "Si": {"4": 46, "5": 2}}, "structure_before_relaxing_made_from_the_r2scan_host": {"lattice_angstrom": [[10.866, -0.088, 0.295], [-0.088, 10.494, 0.04], [0.295, 0.04, 10.724]], "positions_angstrom": {"N1": [0.56, 8.47, 8.02], "N2": [6.77, 1.31, 4.65], "N3": [5.46, 4.02, 6.15], "N4": [11.08, 0.32, 6.67], "N5": [6.6, 5.44, 7.87], "N6": [0.58, 2.93, 6.94], "N7": [1.44, 10.17, 0.39], "N8": [7.88, 6.0, 10.3], "N9": [8.5, 2.17, 2.71], "N10": [9.16, 0.1, 4.57], "N11": [7.4, 5.54, 5.11], "N12": [8.8, 4.0, 6.97], "N13": [10.14, 1.67, 0.5], "N14": [2.56, 9.46, 6.2], "N15": [0.53, 8.18, 5.36], "N16": [10.78, 8.97, 2.85], "N17": [2.85, 3.93, 5.92], "N18": [7.27, 5.29, 2.46], "N19": [3.77, 9.6, 8.88], "N20": [6.74, 8.08, 8.52], "N21": [9.9, 2.83, 4.82], "N22": [2.49, 5.02, 10.79], "N23": [3.82, 8.86, 0.98], "N24": [2.73, 0.16, 2.77], "N25": [8.17, 10.1, 2.03], "N26": [4.64, 6.51, 2.17], "N27": [5.17, 9.72, 3.69], "N28": [9.37, 2.07, 8.68], "N29": [5.74, 4.02, 1.01], "N30": [5.74, 1.39, 2.04], "N31": [5.2, 10.49, 7.02], "N32": [3.22, 2.82, 1.86], "N33": [2.08, 2.42, 10.16], "N34": [2.97, 1.57, 7.5], "N35": [4.16, 4.04, 8.75], "N36": [0.48, 3.46, 2.01], "N37": [10.99, 0.88, 2.86], "N38": [0.36, 0.39, 8.91], "N39": [8.87, 3.8, 0.54], "N40": [10.94, 6.4, 10.22], "N41": [3.0, 8.14, 3.52], "N42": [2.31, 6.0, 8.01], "N43": [2.71, 6.46, 5.18], "N44": [4.73, 4.79, 3.91], "N45": [5.19, 7.09, 4.96], "N46": [8.89, 6.88, 6.83], "N47": [2.33, 7.55, 10.11], "N48": [9.02, 7.32, 1.6], "N49": [9.65, 6.61, 4.09], "N50": [7.03, 9.1, 5.88], "N51": [7.68, 1.71, 10.8], "N52": [6.64, 2.66, 8.36], "N53": [9.05, 9.47, 7.54], "N54": [0.88, 6.53, 1.98], "N55": [0.31, 5.39, 5.89], "N56": [9.08, 8.6, 9.98], "N57": [6.46, 8.27, 0.68], "N58": [6.57, 10.36, 9.38], "N59": [4.82, 1.87, 10.21], "N60": [4.96, 6.52, 9.99], "N61": [7.26, 7.85, 3.43], "N62": [4.25, 1.96, 4.33], "N63": [1.7, 2.18, 4.42], "N64": [8.2, 1.24, 6.52], "Si65": [0.89, 9.34, 6.56], "Si66": [2.95, 9.13, 10.43], "Si67": [10.32, 6.74, 5.67], "Si68": [1.88, 3.47, 0.88], "Si69": [6.73, 0.32, 6.06], "Si70": [2.07, 5.41, 6.33], "Si71": [3.76, 9.37, 2.68], "Si72": [5.75, 5.49, 5.22], "Si73": [10.85, 1.45, 8.01], "Si74": [4.27, 3.53, 5.05], "Si75": [6.41, 1.53, 9.67], "Si76": [9.79, 2.87, 1.7], "Si77": [5.62, 3.99, 7.84], "Si78": [1.17, 6.35, 0.41], "Si79": [3.48, 2.45, 9.13], "Si80": [1.11, 10.22, 2.11], "Si81": [9.62, 10.22, 3.07], "Si82": [3.46, 5.54, 9.41], "Si83": [9.39, 6.96, 10.65], "Si84": [1.24, 7.14, 8.8], "Si85": [5.44, 9.52, 8.44], "Si86": [8.01, 6.3, 3.68], "Si87": [8.48, 1.75, 4.43], "Si88": [5.54, 5.07, 2.37], "Si89": [2.92, 1.78, 3.28], "Si90": [7.44, 4.7, 0.83], "Si91": [7.69, 8.43, 1.91], "Si92": [6.12, 8.46, 4.52], "Si93": [4.84, 7.47, 0.77], "Si94": [11.19, 2.34, 3.77], "Si95": [7.95, 5.44, 6.74], "Si96": [9.18, 2.37, 10.31], "Si97": [10.43, 7.3, 2.68], "Si98": [4.79, 2.54, 1.08], "Si99": [10.35, 3.78, 6.24], "Si100": [3.87, 6.66, 3.83], "Si101": [8.17, 2.56, 7.61], "Si102": [7.41, 8.99, 9.97], "Si103": [7.93, 8.29, 7.11], "Si104": [7.45, 1.14, 1.7], "Si105": [10.16, 9.35, 8.9], "Si106": [2.25, 8.09, 5.03], "Si107": [3.48, 10.44, 7.3], "Si108": [5.49, 0.96, 3.66], "Si109": [2.04, 2.47, 6.17], "Si110": [0.99, 1.05, 10.33], "Si111": [9.46, 0.06, 6.2], "Sc112": [6.53, 6.42, 9.26]}}, "gap_in_hse06_ev": 3.91, "gap_in_r2scan_ev": 3.02, "levels": [{"charges": "0/−1", "above_valence_edge_in_hse06_ev": 0.2, "below_conduction_edge_in_hse06_ev": 3.71, "above_valence_edge_in_r2scan_ev": 0.06, "notes_on_hse06": ["Here the spin changes on the atoms beside the Sc, and hardly on the Sc itself."]}], "vertical_levels": [{"from_charge": "0", "to_charge": "−1", "above_valence_edge_in_hse06_ev": 1.15, "below_conduction_edge_in_hse06_ev": 2.76}], "states_in_hse06": [{"charge": "0", "unpaired_electrons": 1, "carriers": "on or beside the defect", "lowest_of_the_charges_tried_at_fermi_levels": "below 0.20 eV", "formation_energy_in_r2scan_ev": 0.56, "bonds_of_the_added_Sc": "N at 1.95, N at 1.97, N at 2.08, N at 2.10, N at 2.55 Å", "atoms_with_most_spin": [{"atom": "N8", "spin": 0.71, "from_the_added_atom_angstrom": 2.1, "bonds": "Si at 1.77, Si at 1.77, Sc at 2.08 Å"}, {"atom": "N57", "spin": 0.1, "from_the_added_atom_angstrom": 2.5, "bonds": "Si at 1.75, Si at 1.82, Si at 1.88, Sc at 2.55 Å"}], "other_minima": [{"uncorrected_energy_over_this_in_hse06_ev": -0.47, "unpaired_electrons": 1, "carriers": "some trapped elsewhere in the film"}, {"uncorrected_energy_over_this_in_hse06_ev": -0.13, "unpaired_electrons": 1, "carriers": "some trapped elsewhere in the film"}], "unpaired_electrons_tried_in_either_method": [1], "starts": {"HSE06": 3, "r²SCAN": 9}, "largest_force_ev_per_angstrom": 0.034, "relaxed_positions_of_atoms_that_moved_over_0.15_angstrom": {"N5": [6.62, 5.36, 7.74], "N8": [8.15, 5.87, 10.53], "N20": [6.68, 8.23, 8.39], "N47": [2.22, 7.66, 10.15], "N57": [6.47, 8.04, 0.55], "N60": [4.65, 6.53, 10.09], "Si76": [9.85, 2.72, 1.72], "Si90": [7.54, 4.57, 1.0]}}, {"charge": "−1", "unpaired_electrons": 0, "lowest_of_the_charges_tried_at_fermi_levels": "above 0.20 eV", "formation_energy_in_r2scan_ev": 0.62, "correction_included_in_hse06_ev": 0.12, "bonds_of_the_added_Sc": "N at 1.98, N at 1.99, N at 1.99, N at 2.12, N at 2.64 Å", "unpaired_electrons_tried_in_either_method": [0], "starts": {"HSE06": 1, "r²SCAN": 6}, "largest_force_ev_per_angstrom": 0.035, "relaxed_positions_of_atoms_that_moved_over_0.15_angstrom": {"N5": [6.55, 5.42, 7.63], "N8": [8.13, 5.83, 10.41], "N20": [6.68, 8.23, 8.4], "N39": [8.96, 3.68, 0.62], "N47": [2.23, 7.66, 10.13], "N57": [6.43, 8.13, 0.57], "N60": [4.67, 6.54, 10.1], "Si76": [9.85, 2.71, 1.73], "Si90": [7.57, 4.63, 0.91]}}]}